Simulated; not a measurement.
{"formula": "Ba(BF4)3", "space_group": "P6_3/m", "property": "Bader charges", "method": {"name": "r²SCAN, with Bader's analysis of the density", "program": "our DFT code", "known_error": "In our tests on over 100 crystals, our DFT code's and VASP's mean charges of an element differed by 0.01 e in the median, and by about 0.3 e at most, in perchlorates, where our DFT code's match a calculation with all the electrons."}, "notes": ["Sites are numbered by element in the order of the structure's list, and are given only where an element's atoms differ by 0.05 e or more.", "A Bader charge is not an oxidation state: in a salt it's usually smaller, and in an alloy it also counts how the atoms share the space.", "Our own script averages the atoms' charges, and gives any maximum of the density on a bond between two like atoms of a non-metal or metalloid to those atoms.", "Electrons between the atoms, as in an electride, count as an atom's unless the density has a maximum there.", "The remaining notes are on the crystal's structure and ground state.", "Without a U, r²SCAN can turn an insulating oxide or halide with moments into a metal.", "r²SCAN can give a metal moments that are too large, or that the real one lacks, and can choose the wrong order."], "caution": "The crystal's structure or ground state is in some doubt; see the notes after the results.", "values": {"mean_charges_e": {"Ba": 1.82, "B": 2.52, "F": -0.78}, "charges_of_unlike_sites_e": {"F1": -0.85, "F2": -0.69, "F3": -0.79}, "mean_basin_volumes_Å3": {"Ba": 23.8, "B": 1.0, "F": 15.8}}, "structure": {"cell": {"a": 9.37, "c": 6.463}, "sites": [["Ba", "2c", "1/3", "2/3", 0.25], ["B", "6h", 0.3957, 0.1012, 0.25], ["F", "6h", 0.0073, 0.4645, 0.25], ["F", "6h", 0.225, 0.0154, 0.25], ["F", "12i", 0.2014, 0.7499, 0.573]], "relaxed_in": "r²SCAN", "starting_structure": "a calculated one from the Alexandria database"}, "ground_state": {"method": "r²SCAN", "program": "our DFT code", "energy_above_hull_meV_per_atom": 65, "magnetic_order": "ferromagnetic", "kind_of_order_is_decided_in_this_method": false}, "notes_on_the_results": {"notes": ["The basins leave out 12% of the cell, where the density is under 0.001 electrons per bohr³.", "The remaining notes are on the crystal's structure and ground state.", "The magnetic order is undecided, since a rougher run with opposed spins, which are slight within the atomic spheres, ended near or below parallel spins and wasn't followed up.", "The ground state's Fermi level lies less than 0.1 eV below a gap of about 9.3 eV, with 2 holes between them for every 32 atoms."]}, "run_times": {"this_property": ["Our DFT code, r²SCAN single point with Bader charges (32 atoms, 216 k-points, spin-polarised): 64 s on 16 vCPUs (AMD EPYC)."]}}